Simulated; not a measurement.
{"formula": "Ni2In", "space_group": "P6_3/mmc", "property": "optical response and colour of a metal", "method": {"name": "r²SCAN", "program": "dft", "known_error": "In our tests on 21 metals, its reflectance near 633 nm missed the measured one by 4 percentage points in the median, but by 19 to 28 in copper, TiN and AuAl₂, and in an earlier test by 38 in VN."}, "notes": ["The spectrum is that of independent particles, without local fields or spin–orbit coupling. The free electrons' damping isn't calculated, but taken as 0.1 eV. The transitions between bands are smeared by 0.1 eV, and their lifetimes, which would smooth peaks and dips, are left out.", "A reflectance is a flat surface's at normal incidence, and the colour is that of its mirror reflection in daylight. They and ε are means over polarisations. The film is free-standing and has that mean ε, and the sunlight is AM1.5G. The sphere is far smaller than the wavelength, and a value for a range is a mean over photon energy. The dip is the lowest clear local minimum from 390 to 750 nm, and its place is only rough.", "The lowest plasmon is taken as the first energy at which ε₁ rises through zero with an ε₂ under 2, or under 5 if that zero is sharp. The strongest peak of energy loss can lie far higher. Over 8 eV ε₁ often grazes zero, so the plasmon can be many eV wide, and another zero could have counted. Its energy hasn't been tested against measurement.", "The remaining notes are on the crystal's structure and ground state.", "A real form can lie above another if it is made at high pressure or temperature. DFT can also misrank two forms, as r²SCAN puts rutile above anatase, and hcp Co above bcc."], "caution": "The crystal's structure or ground state is in some doubt; see the notes after the results.", "structure": {"cell": {"a": 4.263, "c": 5.187}, "sites": [["Ni", "2a", 0, 0, 0], ["Ni", "2c", "1/3", "2/3", 0.25], ["In", "2d", "1/3", "2/3", 0.75]], "relaxed_in": "r²SCAN", "starting_structure": "a measured one from the Crystallography Open Database"}, "values": {"unscreened_plasma_energy_of_free_electrons_eV": 4.25, "least_unscreened_plasma_energy_over_polarisations_eV": 3.03, "polarisation_of_plasmon_and_onset": "across c", "lowest_plasmon_eV": 12.95, "interband_onset_eV": null, "reflectance_percent": {"450 nm": 34, "550 nm": 45, "633 nm": 54, "650 nm": 55}, "permittivity_at_633_nm": {"ε1": -4.4, "ε2": 11}, "dip_in_reflectance": {"wavelength_nm": 470, "reflectance_percent": 33}, "interband_ε2": {"0.5 eV": 100, "0.75 eV": 57, "1 eV": 33, "1.25 eV": 22, "1.5 eV": 15, "2 eV": 10, "3 eV": 10, "5 eV": 9.4}, "plasmonic_quality_−ε1/ε2_at_633_nm": 0.41, "colour_CIELAB": {"L*": 73, "a*": 5, "b*": 13, "C*": 14}, "sunlight_absorbed_by_an_opaque_piece_percent": 41, "daylight_through_a_10_nm_film_percent": 44, "width_of_hyperbolic_range_eV": 0.0, "absorption_of_a_small_sphere_in_water_um2_per_um3": {"400 to 700 nm": 23, "700 to 1350 nm": 6.3}, "mean_interband_ε2_from_800_to_2500_nm": 41}, "ground_state": {"method": "r²SCAN", "program": "dft", "energy_above_hull_meV_per_atom": 138, "magnetic_order": "none"}, "notes_on_the_results": {"notes": ["The free electrons' plasma energy is 4.25 eV (4.7 across c and 3.0 along c). The plasmon is given for light polarised across c, where the crystal conducts best. That polarisation's ε₁ first rises through zero at 2.46 eV, but with an ε₂ of 7.2 that is too damped to count as a plasmon. The lowest zero that is sharp, or has little loss, is the plasmon at 12.95 eV.", "Up to 8 eV, the mean ε₂ of the transitions between bands has a local peak of 12 at 4.0 eV. For light polarised across c, the ε₂ of the transitions between bands is already over 1 at 0.3 eV, the lowest energy that is looked at, so no onset is given. A clear window, in which it stays under 1 just above the plasmon, is looked for only where the plasmon lies under 5 eV.", "At 633 nm, depending on the polarisation, it reflects 55% across c and 52% along c, a contrast of 3 points.", "Between 0.5 and 5 eV, a small sphere of it in water absorbs with its most prominent peak at 2.36 eV, where its cross-section for each volume is 28 μm² per μm³ and ε is −1.2 + 7.7i for the polarisation that absorbs most. By 5 eV that cross-section has risen further, to 50. The sphere's plasmon needs ε₁ near −3.5 and a small ε₂.", "From 4.78 eV to 5.19 eV, ε₁ is negative for one polarisation and positive for another, and that is the widest of several such stretches. But to count as hyperbolic it has to be larger in size than ε₂ in both, and no such range is 0.05 eV wide. Within that stretch it comes nearest at 4.92 eV, where ε is −1.5 + 9.5i across c and 2.8 + 9.4i along c.", "The remaining notes are on the crystal's structure and ground state.", "Another structure of this formula, one from OQMD in space group Cm, lies 65 meV per atom below the crystal."]}, "run_times": {"this_property": ["r²SCAN single point with independent-particle optics (6 atoms, 900 k-points, 47 empty bands): 5.7 min on 4 vCPUs (AMD EPYC)."]}}